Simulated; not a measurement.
{"molecule": "MnEt(CO)5", "what": "How pentacarbonyl(ethyl)manganese ionises, takes up an electron and breaks into ions, in the gas", "formula": "C7H5MnO5", "ligands": {"Et": "ethyl", "CO": "carbonyl"}, "about": "Each species is calculated as one molecule in vacuum, in its lowest form found. Molecules are chosen to fill series, and some have never been made.", "series": ["The ions of Mn(CO)5X, in the gas", "Ions by the loss of X from Mn(CO)5X, in the gas", "Ions by the loss of CO from Mn(CO)5X, in the gas"], "method": {"program": "PySCF 2.15.1, with density fitting. Our own code converges most of its orbitals, by direct minimisation, moves the atoms, and does some of its sums in a faster order.", "structures": "Relaxed in ωB97X-D3(BJ) and def2-TZVP (def2-SVP on C and H past 12 atoms), with core potentials beyond Kr, and with diffuse s and p functions for an anion. Differences of its forces gave the harmonic vibrations. Hirshfeld's charges and spins rest on spherical, spin-restricted Hartree–Fock atoms in their ground configurations, with fractional fillings.", "search": "A neutral's shapes, conformers and spins were searched with the learned potential OrbMol-v2, and then with DFT. Each ion was relaxed in its likely spins, first in def2-SVP, from the neutral's structure, from forms that the potential proposed and, with up to 8 atoms, from stretched and bent ones. It's the lowest form that any start reached, even if its bonds changed. Other isomers weren't searched for, and may lie lower. A second search for MnEt(CO)5⁻ started with a neutral ligand pulled off.", "energies": "Differences of single points on those structures, with all electrons and scalar relativity (X2C), in x2c-TZVPPall with diffuse s, p and d functions (on H, x2c-TZVPall with a diffuse s). Each electronic state is the lowest found in ωB97X-D3(BJ), and the other methods start from it. Open shells are unrestricted, and so is a singlet where that was found to lower it. The main method is ωB97M-V, whose VV10 term is added after convergence, and B2GP-PLYP is a double hybrid. Each species has the spin that is lowest in ωB97M-V, unless all three other functionals put another lower. PBE0, and r²SCAN more so, tend to spread a hole or an extra electron too widely, which makes such ions too stable. An anion counts only if it holds its electron, in ωB97M-V and at its own structure, since the energy of one that doesn't depends on the basis.", "shared_terms": "Every method's value includes the same spin–orbit shift, from two-component X2C with Boettger's screening, in a split-valence basis, with 30% exact and 70% non-collinear Slater exchange, whose spin part is scaled where a transition metal's spin would otherwise change. In tests that scaling itself lowered a state by up to 0.14 eV (2% of an ionisation energy), and which states had it isn't recorded. The shift can also miss much of a degenerate level's lowering, which matters most in small radicals of heavy metals. Adiabatic values and thresholds are for 0 K, with the same unscaled zero-point energies. Vertical ones have none. An affinity is positive where the anion lies below the neutral.", "neutrals_whose_search_was_refined_in_PBE0-D3(BJ)_in_dft": ["MnEt(CO)5", "Mn(CO)5", "C2H5", "MnEt(CO)4", "CO"]}, "checks_against_measurements": ["On 24 measured vertical ionisation energies of transition metals' compounds (d⁰ and d¹⁰ halides and oxides, metallocenes and two carbonyls), ωB97M-V is off by a mean of 0.22 eV (2.3%), which passes the limit of 5% that was set beforehand, as do its trends. It had no case like this one, so this counts as unchecked.", "On 23 measured adiabatic ionisation energies of transition metals' compounds (small oxides, carbonyls, Cp compounds and three monofluorides), ωB97M-V is off by a mean of 0.22 eV (2.9%), which passes the limit of 5% that was set beforehand, as do its trends. It had no case like this one, so this counts as unchecked.", "On 36 measured adiabatic electron affinities of transition metals' compounds (mostly oxides and carbonyls, with only two halides), ωB97M-V is off by a mean of 0.20 eV (9.8%), which passes the limit of 12% that was set beforehand, as do its trends. It had no case like this one, so this counts as unchecked.", "On 14 measured vertical detachment energies (two thirds of them of metal halides' closed-shell anions), ωB97M-V is off by a mean of 0.13 eV (2.7%), but that is too few to judge. It gave no value for 1 more. Its mean signed error is -2.0%, and its largest is 0.22 eV. Its differences between related molecules are 17% off, and 5 of the 5 that are clearly not zero have the right sign. The other methods' mean errors are PBE0-D3(BJ) 11.1% on 14, r²SCAN-D4 15.0% on 14, B2GP-PLYP-D3(BJ) 5.4% on 14, CCSD(T) 1.2% on 14.", "On 16 measured thresholds of dissociative ionisation (of halomethanes, three hydrides and three carbonyls), ωB97M-V is off by a mean of 0.25 eV (2.1%), which passes the limit of 3% that was set beforehand, as do its trends. It had no case like this one, so this counts as unchecked.", "Vertical affinities and the other thresholds have no check of their own."], "check_of_the_search": "120 of these molecules, of up to 25 atoms, were drawn at random and calculated again from other starts, with twice the search. Of 63 main-group ones, 59 kept their ionisation energies and adiabatic affinity within 0.05 eV (about 0.5% of an ionisation energy), and in 1 a value changed by over 0.2 eV or only one search found the ion. Of 57 with a transition metal, 54 kept their ionisation energies and adiabatic affinity within 0.05 eV (about 0.5% of an ionisation energy), and in none a value changed by over 0.2 eV or only one search found the ion.", "check_in_a_second_code": "Psi4 1.11 repeated ωB97M-V's single points for 56 small molecules drawn at random, from its own first guess and with no search for the electronic state. Of 99 adiabatic ionisation energies and affinities, 88 agree within 0.02 eV (about 0.2% of an ionisation energy, or 1% of an affinity), and 9 differ by over 0.1 eV. In 8 of those Psi4's total energies are the higher, as they would be if it stopped in a higher state. The median difference is 0.3 meV. ", "doubts": ["Some of these results are doubtful; see the notes after them."], "ionisation": {"vertical_ionisation_energy": {"eV": {"ωB97M-V": 8.39, "PBE0-D3(BJ)": 8.53, "r²SCAN-D4": 8.73, "B2GP-PLYP-D3(BJ)": 9.36}, "agreement": "They agree on its sign, and span 0.97 eV (12% of ωB97M-V's).", "of_which_eV": {"spin–orbit": 0.0}}, "adiabatic_ionisation_energy": {"eV": {"ωB97M-V": 7.82, "PBE0-D3(BJ)": 8.0, "r²SCAN-D4": 8.18, "B2GP-PLYP-D3(BJ)": 8.87}, "agreement": "They agree on its sign, and span 1.05 eV (13% of ωB97M-V's).", "of_which_eV": {"zero-point": -0.09, "spin–orbit": 0.0}}, "the_ion's_relaxation_from_the_neutral's_structure_in_ωB97M-V_eV": -0.49, "the_orbital_that_is_emptied_in_ωB97M-V": {"percent_on": {"Mn 3d": 75, "O 2p": 13, "C 2p": 10}, "rms_radius_Å": 1.5, "without_that_electron_it_is_a": "doublet"}}, "attachment": {"adiabatic_electron_affinity": {"eV": {"ωB97M-V": 0.39, "PBE0-D3(BJ)": 0.67, "r²SCAN-D4": 0.83, "B2GP-PLYP-D3(BJ)": 0.78}, "agreement": "They agree on its sign, and span 0.44 eV (113% of ωB97M-V's).", "of_which_eV": {"zero-point": 0.08, "spin–orbit": 0.0}}, "anion's_vertical_detachment_energy": {"eV": {"ωB97M-V": 1.69, "PBE0-D3(BJ)": 2.04, "r²SCAN-D4": 2.19, "B2GP-PLYP-D3(BJ)": 2.21}, "agreement": "They agree on its sign, and span 0.52 eV (31% of ωB97M-V's).", "of_which_eV": {"spin–orbit": 0.0}}, "the_extra_electron's_orbital_in_the_relaxed_anion_in_ωB97M-V": {"percent_on": {"C 2p": 40, "Mn 3d": 27, "O 2p": 21, "C 2s": 7, "beyond the free atoms' filled and partly filled shells": 5}, "rms_radius_Å": 2.0, "without_that_electron_it_is_a": "singlet"}, "notes": ["At the neutral's structure, MnEt(CO)5⁻ isn't bound in these calculations, so no vertical affinity is given."]}, "breaking": {"a_threshold_is": "The least energy that an electron has to bring, for two parts at rest in their lowest forms. An ion can appear later than that, since no barrier or rate of breaking is calculated, and attachment happens only at the molecule's resonances, which aren't calculated either. A negative threshold means that the step gives out energy. To break a bond into neutrals or an ion pair, an electron usually has to excite the molecule first, which can take several eV more than the energy given. Only the breaks that are listed were calculated, and another, such as one within a ligand or the loss of H2 or HX, may need less.", "breaks": [{"parts": [{"species": "Mn(CO)5", "name": "pentacarbonylmanganese", "spins": {"Mn(CO)5": "doublet", "Mn(CO)5⁺": "singlet", "Mn(CO)5⁻": "singlet"}, "in_ωB97M-V_eV": {"adiabatic ionisation energy": 7.08, "adiabatic electron affinity": 2.24}}, {"species": "C2H5", "name": "ethyl radical", "spins": {"C2H5": "doublet", "C2H5⁺": "singlet", "C2H5⁻": "singlet"}, "in_ωB97M-V_eV": {"adiabatic ionisation energy": 7.99, "adiabatic electron affinity": -0.24}}], "thresholds": [{"bond dissociation energy at 0 K": "MnEt(CO)5 → Mn(CO)5 + C2H5", "eV": {"ωB97M-V": 1.82, "PBE0-D3(BJ)": 1.6, "r²SCAN-D4": 1.57, "B2GP-PLYP-D3(BJ)": 1.53}, "agreement": "They agree on its sign, and span 0.29 eV (16% of ωB97M-V's).", "of_which_eV": {"zero-point": -0.2, "spin–orbit": 0.0}}, {"dissociative ionisation": "e⁻ + MnEt(CO)5 → Mn(CO)5⁺ + C2H5 + 2 e⁻", "eV": {"ωB97M-V": 8.9, "PBE0-D3(BJ)": 9.18, "r²SCAN-D4": 9.48, "B2GP-PLYP-D3(BJ)": 10.02}, "agreement": "They agree on its sign, and span 1.12 eV (13% of ωB97M-V's).", "of_which_eV": {"zero-point": -0.2, "spin–orbit": 0.0}, "dissociation_energy_of_MnEt(CO)5⁺_into_these_in_ωB97M-V_eV": 1.09}, {"dissociative ionisation": "e⁻ + MnEt(CO)5 → Mn(CO)5 + C2H5⁺ + 2 e⁻", "eV": {"ωB97M-V": 9.82, "PBE0-D3(BJ)": 9.77, "r²SCAN-D4": 9.86, "B2GP-PLYP-D3(BJ)": 9.62}, "agreement": "They agree on its sign, and span 0.24 eV (2% of ωB97M-V's).", "of_which_eV": {"zero-point": -0.17, "spin–orbit": 0.0}, "dissociation_energy_of_MnEt(CO)5⁺_into_these_in_ωB97M-V_eV": 2.0}, {"dissociative attachment": "e⁻ + MnEt(CO)5 → Mn(CO)5⁻ + C2H5", "eV": {"ωB97M-V": -0.41, "PBE0-D3(BJ)": -0.9, "r²SCAN-D4": -1.19, "B2GP-PLYP-D3(BJ)": -2.13}, "agreement": "They agree on its sign, and span 1.72 eV (420% of ωB97M-V's).", "of_which_eV": {"zero-point": -0.2, "spin–orbit": 0.0}, "dissociation_energy_of_MnEt(CO)5⁻_into_these_in_ωB97M-V_eV": -0.03}, {"dissociative attachment": "e⁻ + MnEt(CO)5 → Mn(CO)5 + C2H5⁻", "eV": {"ωB97M-V": 2.07, "PBE0-D3(BJ)": 1.99, "r²SCAN-D4": 2.01, "B2GP-PLYP-D3(BJ)": 1.87}, "agreement": "They agree on its sign, and span 0.20 eV (10% of ωB97M-V's).", "of_which_eV": {"zero-point": -0.24, "spin–orbit": 0.0}, "dissociation_energy_of_MnEt(CO)5⁻_into_these_in_ωB97M-V_eV": 2.46}, {"ion pair": "e⁻ + MnEt(CO)5 → Mn(CO)5⁻ + C2H5⁺ + e⁻", "eV": {"ωB97M-V": 7.58, "PBE0-D3(BJ)": 7.26, "r²SCAN-D4": 7.1, "B2GP-PLYP-D3(BJ)": 5.95}, "agreement": "They agree on its sign, and span 1.63 eV (22% of ωB97M-V's).", "of_which_eV": {"zero-point": -0.16, "spin–orbit": 0.0}}]}, {"parts": [{"species": "MnEt(CO)4", "name": "tetracarbonyl(ethyl)manganese", "spins": {"MnEt(CO)4": "singlet", "MnEt(CO)4⁺": "doublet", "MnEt(CO)4⁻": "doublet"}, "in_ωB97M-V_eV": {"adiabatic ionisation energy": 7.45, "adiabatic electron affinity, to MnEt(CO)4⁻ (rearranged)": 1.28}, "notes": ["MnEt(CO)4 has 1 further Mn–C contact at a bonding distance (2.24 Å) and 1 further Mn–H contact at a bonding distance (1.76 Å).", "MnEt(CO)4⁻ has 1 stretched or broken Mn–C bond (3.05 Å) and 1 stretched or broken Mn–H bond (3.22 Å)."]}, {"species": "CO", "name": "carbon monoxide", "spins": {"CO": "singlet", "CO⁺": "doublet"}, "in_ωB97M-V_eV": {"adiabatic ionisation energy": 14.21}, "notes": ["No form of CO⁻ was found that holds its electron and lies less than 1 eV above CO, in ωB97X-D3(BJ) and without zero-point energy."]}], "thresholds": [{"bond dissociation energy at 0 K": "MnEt(CO)5 → MnEt(CO)4 + CO", "eV": {"ωB97M-V": 0.86, "PBE0-D3(BJ)": 1.05, "r²SCAN-D4": 1.13, "B2GP-PLYP-D3(BJ)": 1.07}, "agreement": "They agree on its sign, and span 0.27 eV (31% of ωB97M-V's).", "of_which_eV": {"zero-point": -0.11, "spin–orbit": 0.0}}, {"dissociative ionisation": "e⁻ + MnEt(CO)5 → MnEt(CO)4⁺ + CO + 2 e⁻", "eV": {"ωB97M-V": 8.31, "PBE0-D3(BJ)": 8.81, "r²SCAN-D4": 9.21, "B2GP-PLYP-D3(BJ)": 9.86}, "agreement": "They agree on its sign, and span 1.55 eV (19% of ωB97M-V's).", "of_which_eV": {"zero-point": -0.15, "spin–orbit": 0.0}, "dissociation_energy_of_MnEt(CO)5⁺_into_these_in_ωB97M-V_eV": 0.49}, {"dissociative ionisation": "e⁻ + MnEt(CO)5 → MnEt(CO)4 + CO⁺ + 2 e⁻", "eV": {"ωB97M-V": 15.08, "PBE0-D3(BJ)": 15.03, "r²SCAN-D4": 14.96, "B2GP-PLYP-D3(BJ)": 15.1}, "agreement": "They agree on its sign, and span 0.14 eV (1% of ωB97M-V's).", "of_which_eV": {"zero-point": -0.11, "spin–orbit": 0.0}, "dissociation_energy_of_MnEt(CO)5⁺_into_these_in_ωB97M-V_eV": 7.26}, {"dissociative attachment": "e⁻ + MnEt(CO)5 → MnEt(CO)4⁻ (rearranged) + CO", "eV": {"ωB97M-V": -0.41, "PBE0-D3(BJ)": -0.54, "r²SCAN-D4": -0.6, "B2GP-PLYP-D3(BJ)": -0.9}, "agreement": "They agree on its sign, and span 0.49 eV (120% of ωB97M-V's).", "of_which_eV": {"zero-point": -0.17, "spin–orbit": 0.0}, "dissociation_energy_of_MnEt(CO)5⁻_into_these_in_ωB97M-V_eV": -0.03}, {"ion pair": "e⁻ + MnEt(CO)5 → MnEt(CO)4⁻ (rearranged) + CO⁺ + e⁻", "eV": {"ωB97M-V": 13.8, "PBE0-D3(BJ)": 13.44, "r²SCAN-D4": 13.23, "B2GP-PLYP-D3(BJ)": 13.13}, "agreement": "They agree on its sign, and span 0.67 eV (5% of ωB97M-V's).", "of_which_eV": {"zero-point": -0.17, "spin–orbit": 0.0}}]}], "notes": ["In ωB97M-V the lowest dissociative ionisation here is e⁻ + MnEt(CO)5 → MnEt(CO)4⁺ + CO + 2 e⁻, at 8.31 eV. Another is lower in B2GP-PLYP-D3(BJ).", "In ωB97M-V the lowest dissociative attachment here is e⁻ + MnEt(CO)5 → MnEt(CO)4⁻ (rearranged) + CO, at -0.41 eV. Another is lower in PBE0-D3(BJ), r²SCAN-D4 and B2GP-PLYP-D3(BJ).", "Of the thresholds given, the lowest whose ion keeps its own bonds is e⁻ + MnEt(CO)5 → Mn(CO)5⁻ + C2H5, at -0.41 eV."]}, "structures": [{"species": "MnEt(CO)5", "spin": "singlet", "in_ωB97X-D3(BJ)": {"parts": [{"part": "Mn", "count": 1, "Hirshfeld_charge_e": -0.04}, {"part": "Et", "count": 1, "distances_Å": {"Mn–C": 2.171}, "Hirshfeld_charge_e": -0.12}, {"part": "CO", "count": 4, "distances_Å": {"Mn–C": 1.851}, "Hirshfeld_charge_e": 0.04}, {"part": "CO", "count": 1, "distances_Å": {"Mn–C": 1.833}, "Hirshfeld_charge_e": -0.01}], "angles_degrees": {"C–Mn–C": [82, 83, 89, 90, 91, 93, 94, 97, 98, 165, 173, 176]}, "zero_point_energy_eV": 2.986, "atoms_Å": "Mn 0.000 0.000 0.000; C -0.086 0.563 -3.118; C -0.832 0.852 -1.816; H 0.950 0.940 -3.097; H -0.585 1.043 -3.979; H -0.036 -0.516 -3.339; H -1.873 0.504 -1.914; H -0.907 1.943 -1.681; C -1.103 -1.419 -0.442; O -1.795 -2.256 -0.786; C -1.440 0.880 0.777; O -2.338 1.438 1.199; C 0.971 1.576 0.003; O 1.539 2.561 -0.071; C 1.363 -0.803 -0.972; O 2.199 -1.298 -1.564; C 0.618 -0.664 1.593; O 0.998 -1.072 2.591"}}, {"species": "MnEt(CO)5⁺", "spin": "doublet", "⟨S²⟩_in_ωB97M-V": 0.78, "spins_relaxed": ["doublet", "quartet", "sextet"], "starts_relaxed": {"by the learned potential": 57, "by DFT": 5}, "in_ωB97X-D3(BJ)": {"parts": [{"part": "Mn", "count": 1, "Hirshfeld_charge_e": 0.04, "Hirshfeld_spin": 0.55}, {"part": "Et", "count": 1, "distances_Å": {"Mn–C": 2.158}, "Hirshfeld_charge_e": 0.17, "Hirshfeld_spin": 0.42}, {"part": "CO", "count": 1, "distances_Å": {"Mn–C": 1.971}, "Hirshfeld_charge_e": 0.19, "Hirshfeld_spin": 0.04}, {"part": "CO", "count": 3, "distances_Å": {"Mn–C": 1.914}, "Hirshfeld_charge_e": 0.15, "Hirshfeld_spin": 0.0}, {"part": "CO", "count": 1, "distances_Å": {"Mn–C": 1.878}, "Hirshfeld_charge_e": 0.13, "Hirshfeld_spin": -0.02}], "angles_degrees": {"C–Mn–C": [74, 87, 89, 90, 91, 92, 105, 163, 176, 179]}, "zero_point_energy_eV": 2.899, "atoms_Å": "Mn 0.000 0.000 0.000; C 0.370 1.129 -3.021; C -0.534 1.023 -1.823; H 1.159 1.885 -2.879; H -0.227 1.467 -3.886; H 0.838 0.175 -3.301; H -1.243 0.170 -1.857; H -1.067 1.958 -1.603; C -1.147 -1.602 0.058; O -1.788 -2.525 0.117; C -1.358 1.036 0.863; O -2.150 1.667 1.359; C 1.085 1.530 -0.089; O 1.735 2.453 -0.162; C 1.325 -0.977 -0.965; O 2.124 -1.552 -1.516; C 0.818 -0.448 1.681; O 1.298 -0.707 2.667"}}, {"species": "MnEt(CO)5⁻", "spin": "doublet", "⟨S²⟩_in_ωB97M-V": 0.77, "starts_relaxed": {"by the learned potential": 23, "by DFT": 3}, "in_ωB97X-D3(BJ)": {"parts": [{"part": "Mn", "count": 1, "Hirshfeld_charge_e": -0.09, "Hirshfeld_spin": 0.36}, {"part": "Et", "count": 1, "distances_Å": {"Mn–C": 2.167}, "Hirshfeld_charge_e": -0.24, "Hirshfeld_spin": 0.02}, {"part": "CO", "count": 2, "distances_Å": {"Mn–C": 1.821}, "Hirshfeld_charge_e": -0.1, "Hirshfeld_spin": 0.07}, {"part": "CO", "count": 1, "distances_Å": {"Mn–C": 2.309}, "Hirshfeld_charge_e": -0.2, "Hirshfeld_spin": 0.45}, {"part": "CO", "count": 2, "distances_Å": {"Mn–C": 1.791}, "Hirshfeld_charge_e": -0.13, "Hirshfeld_spin": 0.0}], "angles_degrees": {"C–Mn–C": [81, 83, 84, 85, 88, 94, 95, 97, 98, 163, 169, 177]}, "zero_point_energy_eV": 2.903, "atoms_Å": "Mn 0.000 0.000 0.000; C -0.008 0.745 -3.071; C -0.853 0.850 -1.801; H 0.987 1.207 -2.942; H -0.482 1.239 -3.944; H 0.170 -0.307 -3.356; H -1.841 0.395 -1.992; H -1.068 1.910 -1.581; C -1.292 -1.261 -0.234; O -2.119 -2.039 -0.443; C -1.702 1.140 1.066; O -2.308 0.824 2.010; C 0.942 1.564 -0.062; O 1.512 2.559 -0.186; C 1.258 -0.948 -0.852; O 2.069 -1.578 -1.387; C 0.495 -0.508 1.653; O 0.813 -0.837 2.717"}}], "notes_on_the_results": {"doubts": ["ωB97M-V lies 0.50 eV outside the other functionals' range for e⁻ + MnEt(CO)5 → MnEt(CO)4⁺ + CO + 2 e⁻ (and over 0.3 eV for the anion's vertical detachment energy and 3 more thresholds), so the main value is unsure. In smaller compounds of transition metals where it did so, CCSD(T) usually lay towards the others.", "The double hybrid lies 1.15 eV outside the other functionals' range for e⁻ + MnEt(CO)5 → Mn(CO)5⁻ + C2H5⁺ + e⁻ (and over 0.6 eV for the vertical ionisation energy, the adiabatic ionisation energy and 2 more thresholds). Either side may be wrong, as where one determinant describes a species badly.", "In the reference determinant of B2GP-PLYP-D3(BJ), MnEt(CO)5⁺ is a mixture of spins (⟨S²⟩ is 0.90, against 0.75 for a pure doublet), which makes B2GP-PLYP-D3(BJ) less sure."]}, "run_times": ["ωB97X-D3(BJ) relaxations of a neutral species, with its vibrations, and its single points in four functionals and with spin–orbit coupling, and its ions at that structure, its Hartree–Fock orbitals and its dipole in small fields, in PySCF (18 atoms): 1,597 s on 16 vCPUs (AMD EPYC).", "search over the ions' shapes, conformers and spins, with the learned potential OrbMol-v2, 4 runs (7 to 18 atoms): 40 to 169 s each on 4 vCPUs (AMD EPYC).", "ωB97X-D3(BJ) relaxations of a cation, with its vibrations, and its single points in four functionals and with spin–orbit coupling, in PySCF (18 atoms): 2,089 s on 16 vCPUs (AMD EPYC).", "ωB97X-D3(BJ) relaxations of an anion, with its vibrations, and its single points in four functionals and with spin–orbit coupling, in PySCF (18 atoms): 3,974 s on 16 vCPUs (AMD EPYC).", "ωB97X-D3(BJ) relaxations of an anion, in PySCF (18 atoms): 566 s on 32 vCPUs (AMD EPYC).", "ωB97X-D3(BJ) relaxations of a neutral species, with its vibrations, and its single points in four functionals and with spin–orbit coupling, and its ions at that structure, its Hartree–Fock orbitals and its dipole in small fields, in PySCF, 2 runs (11 to 16 atoms): 1,505 to 3,378 s each on 8 vCPUs (AMD EPYC, Intel Xeon).", "ωB97X-D3(BJ) relaxations of a cation, with its vibrations, and its single points in four functionals and with spin–orbit coupling, in PySCF, 2 runs (11 to 16 atoms): 2,099 to 3,234 s each on 8 vCPUs (AMD EPYC).", "ωB97X-D3(BJ) relaxations of an anion, with its vibrations, and its single points in four functionals and with spin–orbit coupling, in PySCF, 2 runs (11 to 16 atoms): 3,383 to 3,695 s each on 8 vCPUs (AMD EPYC).", "ωB97X-D3(BJ) relaxations of a neutral species, with its vibrations, and its single points in four functionals and with spin–orbit coupling, and its ions at that structure, its Hartree–Fock orbitals and its dipole in small fields, in PySCF, 2 runs (2 to 7 atoms): 21 to 108 s each on 4 vCPUs (AMD EPYC).", "ωB97X-D3(BJ) relaxations of a cation, with its vibrations, and its single points in four functionals and with spin–orbit coupling, in PySCF, 2 runs (2 to 7 atoms): 26 to 83 s each on 4 vCPUs (AMD EPYC).", "ωB97X-D3(BJ) relaxations of an anion, with its vibrations, and its single points in four functionals and with spin–orbit coupling, in PySCF (7 atoms): 101 s on 4 vCPUs (Intel Xeon).", "ωB97X-D3(BJ) relaxations of an anion, in PySCF (2 atoms): 14 s on 4 vCPUs (AMD EPYC)."]}